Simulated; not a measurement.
{"material": "amorphous SiO₂/largely crystalline HfO₂ with an oxide layer of 75% In and 25% Ca", "family": "dipole layers between amorphous silica and largely crystalline hafnia", "design": {"dopant": "Ca", "codopant": "In", "share": 75}, "added_cations_1e14_per_cm2": {"Ca": 1.81, "In": 5.44}, "method": "Learned potentials made this structure. NEP89 quenched the two films, and PET-MAD relaxed them, and then, with every mass set to 25 u, melted the middle of the stack at 5000 K, held it at 3200 K for 4.5 ps, cooled it to 1400 K in 9 ps and then to 100 K, and relaxed it. r²SCAN at 500 eV (PAW, Γ point, dipole correction) then relaxed it for up to 12 steps, towards 0.12 eV/Å. Atoms tagged 0 stayed where the potentials put them, and those tagged 2 moved as one body. The undoped stacks' and crystalline oxides' values were calculated beforehand in the DFT code, with the same PAW files. A threshold shift is the vacuum step of a blank, which is the same stack with a layer of HfO₂, less this stack's.", "check_against_measurements": "This method missed its check: for six elements, differences between mean shifts were 0.32 V off, where 0.25 was allowed and predicting no change gives 0.44. That supports a large change's direction, and not its size. The other quantities are unchecked. No measured shift was compared for Ca. No measured shift was compared for In.", "limits": "There is no silicon channel, gate metal or fixed charge, and the layer was put at the interface by hand. The potentials have no explicit long-range electrostatics. PET-MAD's energies favour large dipoles more than r²SCAN's do, so it probably exaggerates differences between layers. The slab's free faces can set its gap. The melt's height is fixed by an assumed volume for each oxide, which the added thickness mostly repeats.", "note": "This is one small glass. Its step scatters from glass to glass by 0.6 to 1.2 V, depending on the layer, so only the mean of many is a prediction. A state's shares are as the DFT code divides it among the atoms, and another division would give other shares.", "zero_of_the_shifts": "The blank only adds HfO₂ to HfO₂, which should shift nothing, yet its vacuum step lies 0.26 ± 0.05 V from that of the stack with no layer, for an unknown cause. So the zero of these shifts is unsure by about that much, and those from the blank were mostly more negative than the measured ones.", "threshold_shift_of_all_cells_V": {"mean": -0.485, "standard_error": 0.079, "cells": 127, "mean_from_the_stack_with_no_layer": -0.219}, "r2SCAN": {"vacuum_step_hafnia_less_silica_eV": -0.351, "slab_gap_eV": 2.847, "highest_filled_state_shares": {"O": 0.95, "Si": 0.0, "Hf": 0.05, "Ca": 0.0, "In": 0.0}, "lowest_empty_state_shares": {"O": 0.53, "Si": 0.06, "Hf": 0.01, "Ca": 0.01, "In": 0.39}, "threshold_shift_V": -1.473, "largest_force_left_eV_per_angstrom": 0.827, "dopants": {"Ca": {"effective_coordination_number": 3.93, "oxygen_bond_angstrom": 2.285, "share_of_its_oxygens_on_Si": 0.78, "share_of_its_oxygens_on_Hf": 0.44}, "In": {"effective_coordination_number": 4.66, "oxygen_bond_angstrom": 2.115, "share_of_its_oxygens_on_Si": 0.41, "share_of_its_oxygens_on_Hf": 0.59}}, "Si_O_Si_bridges": 40, "oxygens_on_one_Si": 16, "O_O_bonds": 0}, "structure_from_the_learned_potentials": {"cell_angstrom": [10.5, 10.5, 29.0], "elements": "O Si O O O O O O Si Si O O O Si O O O Si O O Si O O O Si Si O Si Si Si Si O O O O O O Si Si O Si O Si O O O O O Si Si O O O Si O O O Si O O Si O Si O O Si Si O O O O O Hf O O O Hf O O O O O O O O O Hf O Hf O O O O O O O Hf O O O O O Hf O Hf O O O Hf O Hf Hf Hf O O O Hf O Hf Hf O O O Hf Hf O Hf O Hf O O Hf O O O Hf O Hf Hf Hf O Hf O O O O Ca O In In O O In O O In O O In O O Ca In", "tags": "1100001100011111010100011011000110001000100101011100010010010101011010002121112222112222121221221112211112122222121211112112212221221111121221111111111111111111111", "positions_angstrom": [[8.759, 9.662, 16.239], [0.713, 1.249, 9.353], [7.84, 9.416, 5.752], [8.157, 5.403, 7.542], [1.144, 0.239, 5.999], [3.814, 4.537, 5.74], [5.9, 8.686, 10.425], [6.621, 0.799, 9.872], [5.002, 1.686, 6.274], [2.759, 5.348, 6.702], [5.724, 2.92, 5.529], [6.118, 1.306, 13.691], [4.146, 10.467, 9.809], [2.92, 9.992, 10.844], [1.611, 6.112, 13.268], [9.889, 6.773, 12.175], [7.448, 3.324, 9.05], [0.086, 5.633, 13.096], [1.737, 1.59, 8.121], [1.528, 0.31, 10.402], [8.158, 5.497, 5.914], [0.932, 2.723, 5.801], [3.029, 6.828, 6.121], [9.305, 4.68, 10.015], [8.953, 7.838, 11.468], [9.995, 9.21, 8.804], [9.799, 8.558, 10.257], [9.674, 3.482, 11.092], [6.322, 9.556, 6.318], [4.019, 7.942, 6.736], [8.679, 4.283, 8.592], [5.295, 5.992, 10.114], [9.972, 5.788, 14.619], [1.177, 5.092, 6.601], [6.14, 9.698, 7.936], [0.122, 8.522, 5.756], [1.617, 1.022, 14.98], [4.744, 5.787, 8.598], [5.435, 4.437, 5.983], [9.903, 0.354, 8.854], [6.103, 7.173, 10.986], [5.652, 0.36, 5.658], [0.051, 3.935, 6.379], [4.127, 4.266, 17.957], [9.838, 3.474, 7.774], [5.355, 2.906, 10.451], [8.956, 8.503, 7.792], [0.204, 2.468, 10.296], [2.278, 2.537, 15.123], [6.182, 2.308, 9.197], [4.578, 7.365, 8.173], [5.369, 8.294, 5.904], [9.338, 4.465, 5.425], [5.212, 7.415, 14.1], [8.583, 6.984, 5.514], [2.973, 9.179, 6.646], [8.473, 2.589, 11.663], [1.333, 9.26, 6.603], [5.412, 1.902, 7.82], [6.235, 1.931, 16.211], [9.041, 8.372, 6.17], [5.474, 6.901, 12.467], [1.845, 1.586, 6.501], [3.055, 0.006, 12.396], [5.596, 4.886, 7.545], [5.178, 1.485, 15.044], [5.66, 9.979, 9.474], [3.397, 1.702, 6.092], [8.587, 9.095, 12.402], [3.217, 5.222, 8.285], [0.969, 8.95, 8.159], [6.674, 5.241, 5.284], [6.504, 7.763, 23.289], [1.37, 3.584, 14.364], [10.461, 6.025, 23.663], [1.369, 5.854, 19.505], [7.603, 2.601, 17.462], [1.964, 2.965, 16.69], [2.402, 9.521, 23.71], [5.207, 9.512, 23.659], [2.721, 4.266, 21.886], [0.002, 4.276, 21.699], [6.705, 5.98, 19.85], [9.314, 5.941, 20.115], [2.403, 6.015, 23.704], [7.977, 0.766, 21.898], [6.503, 0.764, 23.286], [7.649, 9.517, 23.716], [0.354, 7.525, 19.665], [0.008, 0.768, 21.702], [9.362, 2.604, 16.24], [10.453, 2.528, 23.653], [2.727, 0.766, 21.895], [3.796, 0.786, 18.072], [5.258, 7.758, 21.701], [7.98, 7.771, 21.905], [10.11, 0.772, 16.073], [2.302, 8.896, 16.193], [6.47, 2.421, 19.137], [5.25, 4.262, 21.693], [2.397, 2.52, 23.705], [1.317, 2.596, 19.432], [2.994, 2.578, 18.366], [9.428, 9.558, 19.946], [2.83, 9.841, 14.327], [0.01, 7.782, 21.71], [6.987, 7.6, 17.919], [7.974, 4.272, 21.893], [3.841, 6.015, 22.176], [7.644, 2.517, 23.704], [9.092, 6.021, 22.189], [1.253, 4.269, 23.282], [0.161, 4.288, 19.628], [5.256, 0.759, 21.698], [4.131, 9.402, 19.991], [5.206, 6.008, 23.655], [5.453, 4.354, 19.554], [0.987, 9.014, 13.88], [2.914, 9.425, 18.021], [8.263, 9.225, 18.182], [5.202, 2.516, 23.652], [4.131, 7.743, 17.925], [9.561, 7.599, 18.116], [1.259, 7.771, 23.293], [1.254, 0.77, 23.287], [6.627, 9.581, 19.314], [3.843, 9.516, 22.181], [7.649, 6.014, 23.714], [9.087, 2.521, 22.179], [4.248, 6.017, 20.077], [10.459, 9.529, 23.674], [3.838, 2.516, 22.175], [0.827, 0.48, 17.745], [6.967, 4.485, 17.758], [9.342, 2.596, 20.047], [8.124, 6.013, 18.417], [3.738, 8.081, 13.841], [6.499, 4.265, 23.281], [10.334, 0.906, 19.467], [9.096, 9.521, 22.193], [2.728, 7.768, 21.898], [5.424, 7.722, 19.522], [8.728, 0.868, 18.098], [4.091, 2.671, 20.086], [6.391, 8.4, 14.484], [1.745, 5.938, 16.418], [0.061, 10.457, 12.473], [3.912, 2.55, 14.869], [1.216, 7.34, 15.036], [3.777, 5.994, 16.776], [4.979, 6.182, 15.109], [4.46, 0.078, 15.302], [5.389, 0.704, 19.602], [9.717, 4.657, 17.865], [2.705, 8.439, 10.72], [0.249, 4.364, 16.004], [9.342, 0.629, 14.179], [10.395, 4.237, 12.304], [7.864, 9.714, 14.291], [7.685, 6.964, 10.922], [1.558, 8.999, 19.323], [3.114, 6.785, 11.923], [6.54, 2.124, 11.937]]}, "structure_after_r2SCAN": {"cell_angstrom": [10.5, 10.5, 29.0], "elements": "O Si O O O O O O Si Si O O O Si O O O Si O O Si O O O Si Si O Si Si Si Si O O O O O O Si Si O Si O Si O O O O O Si Si O O O Si O O O Si O O Si O Si O O Si Si O O O O O Hf O O O Hf O O O O O O O O O Hf O Hf O O O O O O O Hf O O O O O Hf O Hf O O O Hf O Hf Hf Hf O O O Hf O Hf Hf O O O Hf Hf O Hf O Hf O O Hf O O O Hf O Hf Hf Hf O Hf O O O O Ca O In In O O In O O In O O In O O Ca In", "tags": "1100001100011111010100011011000110001000100101011100010010010101011010002121112222112222121221221112211112122222121211112112212221221111121221111111111111111111111", "positions_angstrom": [[9.247, 9.531, 15.821], [0.741, 1.226, 9.366], [7.84, 9.416, 5.752], [8.157, 5.403, 7.542], [1.144, 0.239, 5.999], [3.814, 4.537, 5.74], [5.92, 8.676, 10.419], [6.666, 0.788, 9.841], [5.002, 1.686, 6.274], [2.759, 5.348, 6.702], [5.724, 2.92, 5.529], [6.541, 0.912, 13.444], [4.169, 10.42, 9.752], [2.965, 9.832, 10.736], [1.549, 6.596, 13.198], [9.624, 6.824, 12.327], [7.448, 3.324, 9.05], [0.148, 5.823, 13.072], [1.737, 1.59, 8.121], [1.568, 0.186, 10.308], [8.158, 5.497, 5.914], [0.932, 2.723, 5.801], [3.029, 6.828, 6.121], [9.391, 4.708, 9.964], [8.95, 7.841, 11.32], [9.995, 9.21, 8.804], [9.989, 8.456, 10.219], [9.847, 3.59, 11.094], [6.322, 9.556, 6.318], [4.019, 7.942, 6.736], [8.679, 4.283, 8.592], [5.349, 5.962, 10.077], [10.209, 5.667, 14.644], [1.177, 5.092, 6.601], [6.14, 9.698, 7.936], [0.122, 8.522, 5.756], [2.17, 1.084, 14.59], [4.744, 5.787, 8.598], [5.435, 4.437, 5.983], [9.903, 0.354, 8.854], [6.244, 7.143, 10.846], [5.652, 0.36, 5.658], [0.051, 3.935, 6.379], [4.836, 4.186, 17.566], [9.838, 3.474, 7.774], [5.416, 2.865, 10.499], [8.956, 8.503, 7.792], [0.296, 2.471, 10.312], [2.951, 2.537, 14.686], [6.183, 2.299, 9.193], [4.578, 7.365, 8.173], [5.369, 8.294, 5.904], [9.338, 4.465, 5.425], [5.589, 7.356, 13.938], [8.583, 6.984, 5.514], [2.973, 9.179, 6.646], [8.611, 2.836, 11.75], [1.333, 9.26, 6.603], [5.412, 1.902, 7.82], [6.851, 1.727, 15.883], [9.041, 8.372, 6.17], [5.856, 6.786, 12.356], [1.845, 1.586, 6.501], [3.014, -0.212, 12.298], [5.596, 4.886, 7.545], [5.69, 1.289, 14.824], [5.694, 9.965, 9.472], [3.397, 1.702, 6.092], [8.558, 9.17, 12.099], [3.217, 5.222, 8.285], [0.969, 8.95, 8.159], [6.674, 5.241, 5.284], [7.296, 7.667, 22.857], [2.167, 3.683, 13.923], [11.252, 5.928, 23.23], [2.114, 5.789, 19.045], [8.33, 2.495, 17.032], [2.733, 2.941, 16.266], [3.194, 9.424, 23.278], [5.999, 9.416, 23.227], [3.513, 4.169, 21.454], [0.794, 4.18, 21.267], [7.486, 5.851, 19.417], [10.081, 5.91, 19.654], [3.195, 5.918, 23.272], [8.769, 0.67, 21.466], [7.295, 0.667, 22.854], [8.441, 9.42, 23.283], [1.096, 7.455, 19.215], [0.8, 0.671, 21.27], [10.062, 2.469, 15.792], [11.245, 2.431, 23.221], [3.519, 0.669, 21.462], [4.516, 0.718, 17.735], [6.05, 7.661, 21.269], [8.772, 7.674, 21.473], [10.714, 0.552, 15.574], [2.904, 8.623, 16.051], [7.257, 2.341, 18.72], [6.042, 4.166, 21.261], [3.189, 2.423, 23.272], [2.056, 2.502, 18.995], [3.726, 2.511, 17.96], [10.175, 9.406, 19.495], [3.177, 9.709, 14.277], [0.802, 7.685, 21.278], [7.747, 7.492, 17.537], [8.766, 4.175, 21.46], [4.633, 5.918, 21.744], [8.436, 2.42, 23.272], [9.884, 5.924, 21.757], [2.045, 4.172, 22.85], [0.914, 4.195, 19.212], [6.048, 0.663, 21.266], [4.905, 9.304, 19.58], [5.998, 5.912, 23.222], [6.211, 4.255, 19.117], [1.104, 9.248, 14.35], [3.682, 9.347, 17.755], [8.965, 9.131, 17.78], [5.994, 2.419, 23.219], [4.852, 7.647, 17.58], [10.403, 7.503, 17.508], [2.051, 7.674, 22.86], [2.046, 0.673, 22.855], [7.365, 9.482, 18.911], [4.635, 9.42, 21.749], [8.441, 5.917, 23.281], [9.879, 2.424, 21.747], [5.016, 5.917, 19.638], [11.251, 9.432, 23.241], [4.629, 2.42, 21.743], [1.473, 0.365, 17.277], [7.681, 4.38, 17.308], [10.111, 2.492, 19.624], [8.864, 5.874, 17.962], [4.165, 8.1, 13.576], [7.291, 4.168, 22.849], [11.07, 0.793, 19.014], [9.888, 9.424, 21.761], [3.52, 7.672, 21.465], [6.203, 7.597, 19.113], [9.424, 0.76, 17.679], [4.868, 2.585, 19.655], [6.784, 8.281, 14.416], [2.128, 5.851, 16.203], [0.383, 10.102, 12.349], [4.585, 2.438, 14.404], [1.206, 7.395, 15.328], [4.14, 5.922, 16.555], [5.25, 6.068, 14.834], [4.819, -0.012, 15.177], [6.177, 0.638, 19.184], [10.37, 4.444, 17.505], [2.819, 8.264, 10.638], [0.9, 4.174, 15.619], [9.646, 0.638, 13.79], [10.653, 4.448, 12.195], [8.08, 9.785, 14.036], [7.806, 7.002, 10.514], [2.279, 8.999, 19.029], [3.302, 6.639, 11.973], [6.786, 2.103, 11.855]]}, "run_times": ["melt and quench of 2 cells with the learned potential PET-MAD, 64 runs (163 atoms): 2,152 to 5,158 s each on 4 vCPUs (AMD EPYC, Intel Xeon).", "r²SCAN relaxation, 127 runs (163 atoms): 127 to 1,056 s each on 16 vCPUs (AMD EPYC, Intel Xeon).", "HSE06 single point, 4 runs (163 atoms): 449 to 488 s each on 16 vCPUs (AMD EPYC)."]}